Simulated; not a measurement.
{"formula": "K6HBr3Cl2", "space_group": "C2/m", "property": "effective masses", "method": {"name": "r²SCAN+rVV10 without spin–orbit coupling or phonons, as the bare bands' conductivity masses, averaged over each edge's carriers at 300 K", "program": "The DFT code and BoltzTraP2 26.3.1", "known_error": "We have no test on bands as narrow as its holes', whose masses depend strongly on the functional, and whose real carriers often hop as small polarons, while in our tests the electrons' masses of 12 semiconductors were 8% off HSE06's."}, "notes": ["A carrier's mass is the harmonic mean over directions.", "The distance to the next band is the least at one k-point, among the states within 0.1 eV of the edge.", "A density-of-states mass gives the effective density of states at 300 K, and can lie under the conductivity mass where a band isn't parabolic.", "Coordinates of k are in the reciprocal axes of the conventional cell.", "The remaining notes are on the crystal's structure and ground state.", "The gap in r²SCAN+rVV10 is typically 20 to 30% too narrow, by our tests."], "values": {"electron_mass_mₑ": 1.3, "electron_masses_by_direction_mₑ": {"at 17° from the normal to the ab plane": 1.1, "at 17° from a": 1.2, "along b": 1.5}, "electron_density_of_states_mass_mₑ": 1.2, "effective_density_of_conduction_states_at_300_K_per_cm3": 3.5e+19, "conduction_bottom_at": "Γ", "distance_to_the_next_conduction_band_eV": 0.85, "hole_mass_mₑ": 25, "hole_masses_by_direction_mₑ": {"at 14° from the normal to the ab plane": 14, "along b": 41, "at 14° from a": 45}, "hole_density_of_states_mass_mₑ": 17, "effective_density_of_valence_states_at_300_K_per_cm3": 1.8e+21, "valence_top_at": "zone-boundary point k = (0, 0, 0.5)", "distance_to_the_next_valence_band_eV": 1.19}, "structure": {"cell": {"a": 7.735, "b": 13.389, "c": 7.749, "beta": 109.47}, "sites": [["K", "4i", 0.2441, 0, 0.7672], ["K", "8j", 0.2375, 0.1608, 0.2305], ["H", "2a", 0, 0, 0], ["Br", "2d", 0, 0.5, 0.5], ["Br", "4h", 0, 0.1703, 0.5], ["Cl", "4g", 0, 0.3339, 0]], "relaxed_in": "r²SCAN+rVV10", "starting_structure": "a calculated one from the Alexandria database"}, "ground_state": {"method": "r²SCAN+rVV10", "program": "dft", "energy_above_hull_meV_per_atom": 15, "magnetic_order": "none"}, "run_times": {"this_property": ["r²SCAN+rVV10 single point with band energies, 5 runs (12 atoms, 3×3×3 k-mesh): from 5 s (bands at 46 k-points) to 25 s (bands at 320 k-points) on 16 vCPUs, summing to 54 s.", "BoltzTraP2, band interpolation and Boltzmann transport (12 atoms, 2 bands, 316 irreducible k-points): 3 s on 4 vCPUs (Intel Xeon).", "Together these used 15 vCPU-minutes."]}}